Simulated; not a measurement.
{"formula": "TlInPaCl6", "space_group": "P-31c", "property": "electric field gradients and quadrupole couplings", "method": {"name": "r²SCAN+rVV10", "program": "dft", "known_error": "In our tests on 74 crystals, none a known magnet or with a U, 83 quadrupole couplings lay typically 10% from the measured ones, but small ones can be far off, and in four salts with nearly degenerate d orbitals Fe's Mössbauer splittings were mostly 1.6 to 3 times too large."}, "notes": ["The gradients are for atoms at rest. Vzz is the tensor's principal value of largest size. A coupling is the size of eQVzz/h, for the isotope's tabulated quadrupole moment Q (Stone, IAEA, INDC(NDS)-0833, 2021).", "Spin–orbit coupling is left out, which can move the gradients at and beside Tl, In and Pa. In our tests it moved some heavy elements' by next to nothing, and Bi's in Bi₂Se₃ by over half.", "We haven't compared a gradient at Tl with measurement, so the known error doesn't cover it.", "The gradients are those of the magnetic state, whose order, uneven filling of the orbitals or slight distortion can give a site a gradient or an asymmetry that the structure's symmetry forbids. Where it makes a site's atoms differ, the largest is given. An NQR line leaves out the hyperfine field of that order, which would split it.", "The remaining notes are on the crystal's structure and ground state.", "Few compounds of Pa have been made, so a missing competing phase is likelier than usual.", "A partly filled 5f shell has several states in r²SCAN, and a calculation can end in one that is up to 0.1 eV per atom above the lowest, with another gap and another ranking of the magnetic orders.", "r²SCAN puts the filled 5f levels of protactinium too high and the empty ones too low, so the real gap may be much wider than r²SCAN's, as it was by 1.5 to 2 eV in our tests of three dioxides.", "With spin–orbit coupling a gap in r²SCAN+rVV10 is usually too narrow, so it needn't be nearer the real one than the gap without.", "r²SCAN+rVV10 can choose the wrong magnetic order, or give one to a crystal that really has none."], "caution": "The crystal's structure or ground state is in some doubt; see the notes after the results.", "values": {"sites": {"Tl": {"Vzz_1e21_V_per_m2": 6.12, "asymmetry": 0.0}, "In": {"Vzz_1e21_V_per_m2": 2.04, "asymmetry": 0.0, "isotope": "115In", "quadrupole_coupling_size_MHz": 38.0, "highest_NQR_line_MHz": 6.34}, "Pa": {"Vzz_1e21_V_per_m2": null}, "Cl": {"Vzz_1e21_V_per_m2": -3.44, "asymmetry": 0.63, "Vzz_axis": "at 80° to its shortest bond (to Pa)", "isotope": "35Cl", "quadrupole_coupling_size_MHz": 6.8, "highest_NQR_line_MHz": 3.62}}}, "structure": {"cell": {"a": 7.775, "c": 11.642}, "sites": [["Tl", "2b", 0, 0, 0], ["In", "2c", "1/3", "2/3", 0.25], ["Pa", "2d", "2/3", "1/3", 0.25], ["Cl", "12i", 0.0477, 0.3852, 0.6234]], "relaxed_in": "r²SCAN+rVV10", "starting_structure": "a calculated one from the Alexandria database"}, "ground_state": {"method": "r²SCAN+rVV10", "program": "dft", "energy_above_hull_meV_per_atom": 36, "magnetic_order": "ferromagnetic", "kind_of_order_is_decided_in_this_method": false}, "notes_on_the_results": {"notes": ["In 10²¹ V/m², Vzz comes out as +9.4 (asymmetry 0.00) at Pa. That isn't given as a value, since the f shell may be partly filled, and this calculation can't be relied on for which of its orbitals are filled.", "By Löwdin's projections, Cl's p orbital along the axis of Vzz holds 1.84 electrons, and the two across it 1.76 each on average. These counts move charge from anions to cations, so they compare only between sites with like neighbours, and to about 0.03 electron. In our tests an imbalance of under 0.2 electron followed the gradient poorly.", "The remaining notes are on the crystal's structure and ground state.", "The ground state's moments on protactinium are the spins alone, without the orbital moments that spin–orbit coupling brings. The real moments on protactinium, and their order, may be quite different, or they may vanish.", "The magnetic order is undecided, since the lowest states are too close to rank with confidence. The spins lie 7.4 Å or more apart and hardly couple, so they would be paramagnetic at all but the lowest temperatures."]}, "run_times": {"this_property": ["r²SCAN+rVV10 single point with electric field gradients (18 atoms, 81 k-points, spin-polarised): 45 s on 16 vCPUs (Intel Xeon).", "r²SCAN+rVV10 single point (18 atoms, 81 k-points, spin-polarised): 44 s on 16 vCPUs (Intel Xeon).", "Together these used 24 vCPU-minutes."]}}